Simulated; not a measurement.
{"formula": "Ba(OH)Br", "space_group": "Pnma", "property": "point defect", "of": {"defect": "Br vacancy"}, "method": {"name": "HSE06 supercell at one k-point, with the atoms held where r²SCAN left them after a search in PBEsol, and corrected for its size", "program": "VASP 6.6.1, with our DFT code for the band gap and the permittivities, and pydefect 0.10.1 for the correction", "known_error": "Seven anion vacancies' levels were 0.5 eV from measured ones on average."}, "notes": ["Charges from +1 to −1 were calculated, in a supercell of 64 atoms whose images lie 11.6 Å apart. There, at one mean-value k-point, away from Γ, VASP relaxed six defect structures with PBEsol, and then, with r²SCAN, the best at each charge that the defect held. A relaxation stops, often at its first step in the second functional, once it is predicted to gain under 4 meV more in the first or 8 meV in the second, and that gain is counted. One that runs out of steps may have up to 50 meV left. The size correction (after Kumagai and Oba) uses a static permittivity of 7.3 to 12.3 by axis.", "The remaining notes are on the crystal's structure and ground state.", "The gap in r²SCAN is typically 20 to 30% too narrow, by our tests."], "caution": "Some of these results are doubtful; see the notes after them.", "values": {"host_band_gap_eV": 5.75, "stable_charges": [1, 0, -1], "transition_levels": [{"charges": "+1/0", "above_valence_band_eV": 4.62, "below_conduction_band_eV": 1.13}, {"charges": "0/-1", "above_valence_band_eV": 5.39, "below_conduction_band_eV": 0.36}]}, "structure": {"cell": {"a": 7.606, "b": 4.391, "c": 10.523}, "sites": [["Ba", "4c", 0.1966, 0.25, 0.0919], ["O", "4c", 0.3612, 0.25, 0.4624], ["H", "4c", 0.2645, 0.25, 0.4032], ["Br", "4c", 0.4654, 0.25, 0.8227]], "relaxed_in": "r²SCAN", "starting_structure": "a calculated one from the Materials Project"}, "ground_state": {"method": "r²SCAN", "program": "our DFT code", "energy_above_hull_meV_per_atom": 0, "magnetic_order": "none"}, "notes_on_the_results": {"notes": ["VASP then ran HSE06 on three of the defect's structures and on the perfect cell, with the atoms held. Those are the states that were stable in r²SCAN or might become so, and the hybrid hasn't tested any other charge. The valence-band top is the perfect cell's highest level, moved by r²SCAN's step from its k-point to the true top, and the gap of 5.7 eV is HSE06's by our DFT code.", "As the Fermi level rises through the gap, the defect's charge goes from +1 to 0, then −1. (+1/0) lies 4.62 eV above the valence-band top and 1.13 eV below the conduction-band bottom. (0/−1) lies 5.39 eV above the valence-band top and 0.36 eV below the conduction-band bottom.", "Counting from the valence-band top, the study from r²SCAN's energies, in the same gap, has (+1/0) at 4.52 eV; (0/−1) at 5.40 eV.", "At a charge of +1, its 2 nearest H (at first 2.93 Å away) move about 0.15 Å outwards, and its 5 nearest Ba (at first 3.50 Å away) move about 0.2 Å outwards. At a charge of 0, with one unpaired electron and 69% of the atoms' spin on five Ba and two O, its 2 nearest H (at first 2.93 Å away) move about 0.1 Å inwards, and its 5 nearest Ba (at first 3.50 Å away) move by under 0.05 Å on average. At a charge of −1, its 2 nearest H (at first 2.93 Å away) move about 0.2 Å inwards, and its 5 nearest Ba (at first 3.50 Å away) move about 0.1 Å inwards.", "HSE06 often makes so wide a gap too narrow, by a few tenths of an eV or, in the widest, by over 2 eV, so levels may lie further from one edge or both than is given, and one just inside the true gap may be missed."]}, "run_times": {"this_property": ["Our DFT code, r²SCAN single point (16 atoms, 36 k-points): 8 s on 4 vCPUs (AMD EPYC).", "Our DFT code, HSE06 single point (16 atoms, 20 k-points): 41 s on 16 vCPUs (AMD EPYC).", "Our DFT code, r²SCAN single point with band energies (16 atoms, 72 k-points, bands at 4 k-points): 14 s on 4 vCPUs (AMD EPYC).", "Our DFT code, r²SCAN DFPT Γ-point phonons, permittivity and Born charges with their ground state (16 atoms, 36 k-points, further k-points of its own for the field's response): 35 s on 16 vCPUs (AMD EPYC).", "pydefect, finite-size charge corrections, 7 runs: 1 to 3 s each on 4 vCPUs, summing to 17 s.", "Its runs, timed or not, include those on the perfect crystal, and the semilocal search for the defect's structures."]}}